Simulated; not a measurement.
{"formula": "Mo2SeS3", "space_group": "P-6m2", "property": "vacancy", "of": {"defect": "Se vacancy", "charge": 0}, "method": {"name": "r²SCAN+rVV10 supercell, relaxed in a fixed cell", "program": "dft", "known_error": "In 25 pure metals the vacancy's energy was 0.3 eV from the measured one on average and up to 1.1 eV off, and five vacancies other than O's in compounds with a gap were 0.2 to 1.1 eV too low; no alloy or metallic compound was checked, and of magnetic compounds only two oxides, whose O vacancies were 0.3 and 0.9 eV too high."}, "notes": ["It is in a supercell of 108 atoms that repeats every 9.6 Å.", "In the compound the chemical potential of Se is at most its element's, and wherever it is lower, the vacancy costs less by as much.", "Only the neutral defect was calculated, though in a crystal with a gap a charged one may cost less."], "caution": "The crystal's structure or ground state is in some doubt; see the notes after the results.", "structure": {"cell": {"a": 3.204, "c": 25.206}, "sites": [["Mo", "1a", 0, 0, 0], ["Mo", "1b", 0, 0, 0.5], ["Mo", "2h", "1/3", "2/3", 0.2456], ["Se", "2h", "1/3", "2/3", 0.4328], ["S", "2g", 0, 0, 0.1843], ["S", "2g", 0, 0, 0.307], ["S", "2h", "1/3", "2/3", 0.0613]], "relaxed_in": "r²SCAN+rVV10", "starting_structure": "a calculated one from the Alexandria database"}, "values": {"formation_energy_with_its_atom_put_in_its_element_eV": 2.5, "the_same_with_no_atom_moved_eV": 2.78, "element_as": "trigonal Se (space group P3_121)", "change_of_net_moment_muB": 0.0}, "ground_state": {"method": "r²SCAN+rVV10", "program": "dft", "energy_above_hull_meV_per_atom": 9, "magnetic_order": "none"}, "notes_on_the_results": {"notes": ["Relaxing moves the nearest atoms: 3 Mo by 0.04 Å inwards on average.", "The crystal's gap in r²SCAN+rVV10 is 0.87 eV, and the vacancy leaves no level deep in it, and no free electrons or holes. Its filled levels lie in the valence band or near it, so any electrons that it frees lie that low, which doesn't rule out a deep donor.", "A learned potential (PET-OMat) gave DFT its first guess, and found no other low minimum by pushing the atoms around this vacancy.", "The remaining notes are on the crystal's structure and ground state.", "The crystal's relaxation began in space group P3m1 with 12 atoms in the primitive cell, and ended within 0.03 Å of the higher symmetry of space group P-6m2.", "At its size, the gap in r²SCAN+rVV10 is typically 20 to 40% too narrow, by our tests, and can be under half the real one."]}, "run_times": {"this_property": ["The learned potential PET-OMat, relaxations of a supercell with a vacancy (107 atoms, 1 defect position): 58 s on 16 vCPUs (AMD EPYC).", "r²SCAN+rVV10 relaxation in a fixed cell, 2 runs (9 k-points): 72 s (108 atoms, 4 steps) and 1.9 min (107 atoms, 7 steps) on 16 vCPUs (AMD EPYC).", "r²SCAN+rVV10 single point, 4 runs (107 atoms): from 51 s (9 k-points) to 2.0 min (9 k-points, spin-polarised) on 16 vCPUs (AMD EPYC), summing to 5.7 min.", "r²SCAN+rVV10 single point, 2 runs (12 atoms): 11 s (81 k-points) and 20 s (288 k-points) on 4 vCPUs (AMD EPYC).", "Together these used 2.7 vCPU-hours.", "Its runs, timed or not, include those on the perfect crystal, but not any shared ones behind its element's energy."]}}